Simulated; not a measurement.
{"formula": "InTi2(PO4)3", "space_group": "R-3c", "property": "refractive index and optical absorption", "method": {"name": "r²SCAN+U by independent particles, moved to HSE06's gap, without excitons, local fields, phonons or spin–orbit coupling", "program": "dft", "known_error": "In our tests on 54 crystals with direct gaps over 1.2 eV, it missed the refractive index measured below the gap by 3% on average, while Abbe numbers were about a quarter too high, and absorption near the edge was often only half the measured."}, "notes": ["The onsets share the error of HSE06's gap. In our tests on 25 oxides of early transition metals to which it gave 2 to 4 eV, HSE06 missed the measured gap, mostly an edge of absorption, by 0.4 eV on average, and was usually too wide.", "Coordinates of k are in the reciprocal axes of the conventional cell.", "The remaining notes are on the crystal's structure and ground state.", "In our tests on oxides, the gap in r²SCAN with a U missed measured ones by 0.5 eV on average, and was about as often too wide as too narrow."], "values": {"refractive_index_at_long_wavelengths": 1.97, "electronic_permittivity": 3.86, "refractive_index_at_589_nm": 2.07, "refractive_index_at_589_nm_by_polarisation": {"across c": 2.01, "along c": 2.17}, "birefringence_at_long_wavelengths": 0.1, "birefringence_at_589_nm": 0.162, "abbe_number": 9.5, "onset_of_direct_absorption_at_1_per_μm_eV": 2.97, "onset_above_band_gap_eV": 0.06, "onset_of_direct_absorption_at_10_per_μm_eV": 3.02, "direct_absorption_at_589_nm_per_μm": 0, "efficiency_of_an_ideal_solar_cell_0.5_μm_thick_by_direct_absorption_percent": 4.4}, "structure": {"cell": {"a": 8.379, "c": 23.479}, "sites": [["In", "6b", 0, 0, 0], ["Ti", "12c", 0, 0, 0.151], ["P", "18e", 0.2818, 0, 0.25], ["O", "36f", 0.0304, 0.1985, 0.8999], ["O", "36f", 0.0585, 0.2103, 0.1986]], "relaxed_in": "r²SCAN+U (U = 1.4 eV on Ti)", "starting_structure": "a guess, made by putting other elements into another crystal's structure, and relaxing or resizing it with learned potentials"}, "ground_state": {"method": "r²SCAN+U", "program": "dft", "energy_above_hull_meV_per_atom": 14, "magnetic_order": "none"}, "notes_on_the_results": {"notes": ["Every transition is moved up by 0.72 eV, which makes the least direct gap 2.94 eV, as in HSE06. The band gap in HSE06 is 2.91 eV, and without phonons nothing is absorbed between the two.", "The transition across r²SCAN+U's least direct gap, at the zone-boundary point k = (0, 0.5, 1), is weak: its Kane energy 2|p|²/m is 0.02 eV, as a mean over polarisations (0.03 across c and 0.00 along c). The first transition at that point whose mean Kane energy is 1 eV or more lies 2.02 eV higher. But absorption is strong just above that gap, so the transition across the least direct gap doesn't describe the edge.", "The polarisations' onsets lie close together: their spread, from where one reaches 1 per μm to where all do, is 0.01 eV.", "Up to 10 eV, the mean ε₂, smoothed by 0.1 eV, has peaks of 2.5 at 3.1 eV, 4.8 at 4.9 eV, 5.4 at 6.2 eV and 4.7 at 7.8 eV.", "Sunlight (AM1.5G) offers 2.4 mA/cm² above the band gap of 2.91 eV, of which a film 500 nm thick on a mirror, with no reflection at its front, absorbs 1.8. With only the radiative loss of a perfect absorber with that gap, a film's efficiency would be 4.4%."]}, "run_times": {"this_property": ["HSE06 single point with band energies (36 atoms, 25 k-points, bands at 4 k-points): 2.8 min on 16 vCPUs (Intel Xeon).", "r²SCAN+U single point with independent-particle optics (36 atoms, 108 k-points, 248 bands, k·p interpolation between the k-points): 74 s on 16 vCPUs (Intel Xeon).", "r²SCAN+U single point with independent-particle optics (36 atoms, 108 k-points, 1 k-point for the optics, 71 empty bands): 35 s on 16 vCPUs (Intel Xeon).", "Together these used 73 vCPU-minutes."]}}